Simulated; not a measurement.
{"defect": "a dangling bond on Ge, backed by two Ge and one O", "passivant": "Br", "place": "0.8 Å into the Ge from interface 1, Ge(001) under GeO₂", "stack": "GeO₂ on Ge(001)", "series": ["one dangling bond's passivants (at H99, a dangling bond on Ge, backed by two Ge and one O) in a stack of GeO₂ on Ge(001), by the passivant", "Br on the dangling bonds in a stack of GeO₂ on Ge(001)"], "model": "The clean cell has 193 atoms and is 11.4 × 11.4 Å in the plane. It repeats 18 Å of Ge and 11 Å of amorphous GeO₂, with no vacuum. In the plane the Ge has r²SCAN's lattice constant (a = 5.677 Å). The film is one small, fully bonded network of about 3.6 g/cm³, which stands in for the glass. The channel's atoms with one, two and three bonds to O number 4, 4 and 0 at interface 1, and 1, 4 and 3 at interface 2. The cell is one of 48 networks that were annealed by switching bonds under a model of springs, with six H atoms on chosen sorts of site. The learned potential PET-MAD relaxed the lowest, and r²SCAN chose among eight for a low energy, a clean gap, a small field in the channel and a usual density. The cell was aged until 47 anneals and pushes with PET-MAD proposed nothing that r²SCAN put 0.01 eV lower. r²SCAN then relaxed its atoms and its period. A real interface has many local structures, and this is only one.", "method": "Plane-wave PAW DFT in our DFT code, with waves that fade out about a cutoff of 510 eV and end at 561, the one k-point (¼, ¼, ¼) and 0.01 eV of Gaussian smearing. The meta-GGA r²SCAN and the screened hybrid HSE06 each relaxed all the atoms, at a fixed lattice. The learned potential PET-MAD, which knows no charge, relaxed 11 starts of the bare defect and 40 with the passivant, and proposed their forms. Rough neutral single points, and then the relaxed states' orbitals, suggested which charges could be stable with the Fermi level between about -1.6 and 1.6 eV on HSE06's scale below. No charge past ±4 was tried, nor past ±2 in a cell that differs from the clean one only by an O atom or an added H. r²SCAN relaxed the likeliest forms, and any that were built by rule, with the charge +1, 0 or −1 when bare and 0 with the passivant. In each charge that the passivated one held, it also relaxed any new form among the lowest two that another learned potential found from those forms and 32 or more distortions. For the passivated defect that search had two rounds, whose starts and forms are counted together, repeats included. The second had more and other distortions, and handed up to twice as many forms to r²SCAN. HSE06 relaxed the lowest of them, and further starts. Each charge's lowest state was then solved again with a free spin and a search for lower electronic states. A charge counts only if it stays at the defect, and its periodic images are removed by this study's own solution of Komsa and Pasquarello's model for layered dielectrics. The single points are only of the charges that HSE06 holds. So small a cell can't show a shallow level. A layer's band edges are calculated apart, in the same functional on a k-mesh, and lined up by the potential at its inner atoms. They are the bulk material's, and lack a thin layer's confinement, though a monolayer's are those of the lone sheet. A crystal's have r²SCAN's shift from spin–orbit coupling, which nothing else has, and a glass's lie in the tails of its bands. No energy has vibrations or temperature.", "known_errors": "Against 10 measured activation energies of H₂'s reaction with dangling bonds and of the H's loss, with zero-point terms, HSE06 was 0.35 eV off on average (16% of their size). That missed our marks, but beat predicting no change between like cases. The others' mean misses were: HISS 0.36 eV (17%), r²SCAN 0.39 eV (18%). At the Si and Ge of a channel, its barriers counted from H₂ in the gas were on average 0.33 eV too low (21%), and its energies to free an H atom 0.48 eV too high (18%). Some of the measured barriers count from H₂ dissolved in the oxide, which could move that first error by 0.1 eV (6%) either way. Those are all in Si, SiGe, SiC or SiO₂, and no other material's, passivant's or step's energy was checked. r²SCAN's anharmonic X–H stretches were on average 2.6% from 12 measured ones, some of them on free surfaces. That failed our check, as it did no better between like cases than predicting no change. Against 10 measured levels of dangling bonds at Si and SiC under SiO₂, HSE06 was 0.58 eV off on average (28% of the gap). That failed our check, as it did no better between like cases than predicting no change. On Si its +1/0 levels were on average 0.31 eV too low (28%), and its 0/−1 levels 0.13 eV too high (12%). On SiC those of a C adatom over a second-layer C, which may not be the measured centre, were 2.01 eV too high (62%). Against 46 measured levels of main-group defects in bulk crystals, placed in the middle of such stacks' channels, HSE06 gave a value for 43, and was 0.13 eV off on average (7% of the gap). That missed our marks, but beat predicting no change between like cases. Against 24 measured levels of transition metals placed likewise, HSE06 was 0.18 eV off on average (13% of the gap). That passed our check. Against 9 measured levels in insulators, which are less surely assigned, HSE06 gave a value for 7, and was 0.54 eV off on average (8% of the insulator's calculated gap), mostly too low. That missed our marks, but beat predicting no change between like cases. Against 36 measured valence offsets at insulators, HSE06 was 0.73 eV off on average (36% of their size), mostly too low. That missed our marks, but beat predicting no change between like cases. HSE06's isotropic hyperfine couplings were a median of 22% from 9 measured ones. That missed our marks, but beat predicting no change between like cases. This stack's HSE06 barrier for holes from Ge into amorphous GeO₂, as a mean over its interfaces, is 0.64 eV (16%) under the median of 3 laboratories' measurements, which span 0.9 eV. A 4×4 k-mesh moved r²SCAN's formation energies of seven defects by up to 0.03 eV (about 1%) in a stack on Si that is 12 Å wide, and a Si vacancy's by 0.18 eV (about 5%) in one of 11 Å. The search for forms had one round unless the method says two, and it can miss a lower one, above all in a glass. After one round, a harder search put some charge over 0.1 eV lower in r²SCAN in 18 of 70 random defects, by 0.55 eV on average (19% of those formation energies) and up to 1.3. After two, a third round did so in 8 of 50 others, by 0.47 eV on average (23% of those formation energies) and up to 1.0. A state with fewer than two unpaired electrons had our DFT code's light search for lower electronic states, and its standard one lowered none of 180 such states. In 139 defects, VASP's r²SCAN levels on the same structures differed by 0.02 eV on average (0.8% of the first layer's HSE06 gap). In 73 cases drawn at random, a wider search from another seed found a passivated form over 0.1 eV lower in r²SCAN for 21, by up to 3.44 eV (74% of its binding energy). In 69 cases, VASP's r²SCAN binding energy on the same structures differed by 0.03 eV on average (0.5%).", "notes": ["The stack was built round an H atom at this site, so a larger passivant may have less room than one that was there as the insulator grew.", "In each charge the search preferred forms in which the passivant stays as a cap on that atom. One with other bonds can be lower.", "Bare: At a level outside the gap of Ge, one of the two charges would in time give its carrier to those bands. It stays at the defect here, since this thin cell's gap is wider or its own atoms hold it.", "With the passivant: No other charge was run, as no form had an orbital at the defect that could take one in that range. This cell can't show a shallow level."], "conventions": "Edges, levels and orbitals count from each functional's own valence edge of Ge, where that layer comes nearest to the bare defect. A built-in field makes that edge vary with depth, which moves any energy that changes the charge. A binding energy is what it takes to remove the passivant, and a reaction energy is negative where passivation gives energy off. An energy at an edge or at mid-gap has the Fermi level there in Ge, and each defect in its lowest held charge. Atoms keep their numbers in the clean stack, added ones follow those, and z runs across the layers. Each near atom is at its periodic image nearest the defect, so a bond may cross the cell's edge. An IAO charge is an atom's charge in our DFT code's intrinsic atomic orbitals.", "band_edges_eV": {"HSE06": {"Ge": {"valence": 0.0, "conduction": 0.67}, "amorphous GeO₂": {"valence": -3.55, "conduction": 1.64}}, "HISS": {"Ge": {"valence": 0.0, "conduction": 0.93}, "amorphous GeO₂": {"valence": -4.05, "conduction": 2.23}}, "TASK": {"Ge": {"valence": 0.0, "conduction": 0.73}, "amorphous GeO₂": {"valence": -3.13, "conduction": 2.1}}, "r²SCAN": {"Ge": {"valence": 0.0, "conduction": 0.26}, "amorphous GeO₂": {"valence": -2.88, "conduction": 1.06}}, "G₀W₀ from HSE06, in the bulk crystal, on HSE06's scale, with no like correction to the defect's levels": {"known_error": "G₀W₀'s edges aren't shown to be better than the hybrids'.", "Ge": {"valence": -0.51, "conduction": 0.27}}}, "binding_energy_eV": {"against a free Br atom": {"with both in charge 0": {"HSE06": 1.84, "HISS": 1.95, "r²SCAN": 2.09}, "at the valence edge": {"HSE06": 1.84, "HISS": 1.88, "r²SCAN": 2.09}, "at mid-gap": {"HSE06": 1.76, "HISS": 1.95, "r²SCAN": 2.01}, "at the conduction edge": {"HSE06": 1.43, "HISS": 1.54, "r²SCAN": 1.88}}}, "reaction_energy_at_mid-gap_eV": {"exchanging atoms with Br₂ molecules": {"HSE06": -0.62, "HISS": -0.89, "r²SCAN": -0.86}, "from HBr, giving off 1/2 H₂": {"HSE06": -0.08, "HISS": -0.32, "r²SCAN": -0.33}}, "effect on the gap of Ge": {"bare, it has a deep level in the gap; with the passivant, it is neutral across the gap": ["HSE06", "HISS", "r²SCAN"]}, "lowest_held_charges_as_the_Fermi_level_rises_through_that_gap": {"bare": {"HSE06": ["0", "−1"], "HISS": ["+1", "0", "−1"], "TASK": ["0", "−1"], "r²SCAN": ["0", "−1"]}, "passivated": {"HSE06": ["0"], "HISS": ["0"], "r²SCAN": ["0"]}}, "charge_transition_levels_eV": {"bare": {"+1/0": {"HSE06": -0.04, "HISS": 0.07, "TASK": -0.28, "r²SCAN": -0.25}, "0/−1": {"HSE06": 0.25, "HISS": 0.52, "TASK": 0.22, "r²SCAN": 0.05}}, "passivated": "No deep level was found."}, "agreement_of_the_functionals": {"spread_of_the_binding_energy_at_mid-gap": "0.25 eV, or 14% of HSE06's binding energy", "all_give_the_reaction_with_the_elements_one_sign": true, "all_give_one_effect_on_the_gap": true}, "bare_at_mid-gap_in_HSE06": [{"charge": "−1", "net_spin_moment_mu_B": 0, "atoms": [{"atom": "Ge91", "bonds_angstrom": {"O165": 1.805, "Ge81": 2.592, "Ge88": 2.62}, "bond_angles_degrees": [89.6, 89.9, 95.8], "iao_charge": 0.42, "iao_charge_in_the_clean_stack": 0.62}], "largest_move_of_a_host_atom_angstrom": {"within 5 Å": 0.58, "beyond": 0.07}, "localised_orbitals": [{"eV": -0.16, "spin": "both", "filling": 1.0, "share_on_the_near_atoms": 0.59, "largest_shares": {"Ge91": 0.23, "Ge88": 0.09, "Ge81": 0.09, "O165": 0.05}}], "included_correction_for_periodic_images_eV": 0.02}], "passivated_in_HSE06": [{"charge": "0", "net_spin_moment_mu_B": 0, "atoms": [{"atom": "Br194", "bonds_angstrom": {"Ge91": 2.291}, "iao_charge": -0.12}, {"atom": "Ge91", "bonds_angstrom": {"O165": 1.754, "Br194": 2.291, "Ge81": 2.419, "Ge88": 2.442}, "bond_angles_degrees": [97.0, 100.6, 101.0, 113.5, 116.6, 127.5], "iao_charge": 0.67, "iao_charge_in_the_clean_stack": 0.62}], "new_bonds_angstrom": {"Ge91–Br194": 2.29}, "largest_move_of_a_host_atom_angstrom": {"within 5 Å": 0.6, "beyond": 0.44}, "included_correction_for_periodic_images_eV": 0.0, "near_atoms_angstrom": {"Br194": [0.58, 0.07, 0.99], "Ge91": [-0.58, -0.07, -0.99], "O165": [-1.93, -1.08, -0.5], "Ge81": [1.11, -1.26, -2.24], "O156": [-1.14, 2.56, 1.61], "Ge88": [-1.74, 1.73, -2.15], "O145": [1.73, 2.66, 1.08], "O187": [-2.08, -1.41, 2.5], "O158": [2.0, -2.87, 0.82], "Ge90": [2.77, -2.28, -0.67], "Ge126": [0.46, 2.96, 2.25], "O148": [0.77, -1.72, 3.29], "Ge94": [-2.98, -2.42, -0.92], "Ge115": [2.14, -2.43, 2.51], "Ge117": [-0.88, -1.44, 3.76], "O144": [3.43, -1.27, 2.63], "Ge73": [-0.32, -2.65, -3.65], "O147": [0.72, 2.3, 3.83], "Ge80": [-3.22, 0.29, -3.52]}}], "run_times": ["r²SCAN relaxation in our DFT code, 9 runs (192 to 193 atoms): 119 to 332 s each on 16 vCPUs (AMD EPYC).", "search of the defect's forms with the learned potential PET-MAD, 3 runs (192 to 193 atoms): 136 to 255 s each on 16 vCPUs (AMD EPYC).", "r²SCAN single point with a search for lower states in our DFT code, 4 runs (192 to 193 atoms): 159 to 287 s each on 16 vCPUs (AMD EPYC).", "r²SCAN rough single points on the proposed forms in our DFT code, 2 runs (192 to 193 atoms): 128 to 134 s each on 16 vCPUs (AMD EPYC, Intel Xeon 6975P-C).", "HSE06 relaxation in our DFT code (193 atoms): 317 s on 32 vCPUs (AMD EPYC).", "HSE06 single point with a search for lower states in our DFT code, 4 runs (192 to 193 atoms): 43 to 56 s each on one H200.", "HSE06 relaxation in our DFT code, 3 runs (192 atoms): 20 to 33 s each on one H200.", "HISS single point with a search for lower states in our DFT code, 4 runs (192 to 193 atoms): 60 to 87 s each on one H200.", "TASK single point with a search for lower states in our DFT code, 4 runs (192 to 193 atoms): 150 to 266 s each on 16 vCPUs (AMD EPYC).", "r²SCAN relaxation in our DFT code, 4 runs (193 atoms): 12 to 20 s each on one H100.", "relaxations with a learned potential, and not DFT, 2 runs (193 atoms): 10 to 11 s each on one shared H100.", "r²SCAN single point with a search for lower states in our DFT code (193 atoms): 15 s on one H100.", "HSE06 relaxation in our DFT code (193 atoms): 24 s on one H100.", "HSE06 single point with a search for lower states in our DFT code (193 atoms): 45 s on one H100.", "HISS single point with a search for lower states in our DFT code (193 atoms): 58 s on one H100."]}